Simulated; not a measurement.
{"formula": "BaSrIrGe", "space_group": "R3m", "property": "plasma frequency and Fermi velocity", "method": {"name": "r²SCAN+rVV10", "program": "The DFT code and BoltzTraP2 26.3.1", "known_error": "In our tests on 28 metals, its plasma frequencies missed the measured ones by 13% in the median and were mostly too high, most of all in the magnets Fe and FeSn, at 1.7 and 2.6 times the measured."}, "notes": ["BoltzTraP2 interpolated the bands from 1118 irreducible k-points. The sums over the Fermi surface are at 300 K, without spin–orbit coupling. The plasma frequency is Drude's, unscreened. All electrons are taken to have one mean free path λ, which isn't calculated. Correlations that make electrons heavier are left out."], "structure": {"cell": {"a": 4.309, "c": 25.719}, "sites": [["Ba", "3a", 0, 0, 0], ["Sr", "3a", 0, 0, 0.1651], ["Ir", "3a", 0, 0, 0.7514], ["Ge", "3a", 0, 0, 0.4196]], "relaxed_in": "r²SCAN+rVV10", "starting_structure": "a calculated one from the Alexandria database"}, "values": {"plasma_frequency_eV": 3.44, "rms_fermi_velocity_1e5_m_per_s": 4.35, "resistivity_times_mean_free_path_1e-16_ohm_m2": 19.1, "lowest_plasma_frequency_eV": 1.27, "highest_plasma_frequency_eV": 4.12, "resistivity_times_mean_free_path_along_best_axis_1e-16_ohm_m2": 13.6, "resistivity_times_mean_free_path_along_worst_axis_1e-16_ohm_m2": 100}, "ground_state": {"method": "r²SCAN+rVV10", "program": "dft", "energy_above_hull_meV_per_atom": 81, "magnetic_order": "none"}, "notes_on_the_results": {"notes": ["The plasma frequency is 4.12 eV in the ab plane and 1.27 along c, with a root mean square of 3.44. On their own k-mesh, these sums have 0.83 states per eV and atom at the Fermi level.", "The resistivity times λ is 13.6 × 10⁻¹⁶ Ω m² in the ab plane and 100 along c, with a harmonic mean of 19.1."]}, "run_times": {"this_property": ["r²SCAN+rVV10 single point with band energies, 2 runs (4 atoms, 392 k-points): 20 s (bands at 66 k-points) and 30 s (bands at 169 k-points) on 4 vCPUs (Intel Xeon).", "r²SCAN+rVV10 single point with band energies, 5 runs (4 atoms, 392 k-points): from 11 s (bands at 320 k-points) to 19 s (bands at 1,118 k-points) on 16 vCPUs (AMD EPYC), summing to 73 s.", "BoltzTraP2, band interpolation and Boltzmann transport, 4 runs (4 atoms, 3 bands): from 3 s (66 irreducible k-points) to 8 s (1,118 irreducible k-points) on 4 vCPUs (AMD EPYC), summing to 20 s.", "Together these used 24 vCPU-minutes."]}}